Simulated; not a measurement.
{"formula": "Cs3CeSc2Te6", "space_group": "C2/m", "property": "effective masses", "method": {"name": "r²SCAN+rVV10 without spin–orbit coupling or phonons, as the bare bands' conductivity masses, averaged over each edge's carriers at 300 K", "program": "The DFT code and BoltzTraP2 26.3.1", "known_error": "We have no test on magnets or on bands as narrow as its holes', whose masses depend strongly on the functional, and whose real carriers often hop as small polarons."}, "notes": ["A carrier's mass is the harmonic mean over directions.", "The distance to the next band is the least at one k-point, among the states within 0.1 eV of the edge.", "The masses are averaged over magnetic domains.", "Spin–orbit coupling on its heavy atoms can change the masses markedly.", "The moments are held in their order, which a real crystal may have lost at 300 K. Another order, even of nearly the same energy, can halve or double a heavy mass.", "Values are capped at 50 mₑ. A heavier mass is only rough, and the interpolation's noise can make it far too light.", "The remaining notes are on the crystal's structure and ground state.", "r²SCAN leaves the 4f electron of trivalent Ce at the Fermi level, which can make an insulator a metal. A partly filled 4f shell has several states in r²SCAN, and a calculation can end in one that is up to 0.1 eV per atom above the lowest.", "Beside the open 4f shell of trivalent Ce, Eu or Yb, the gap in r²SCAN+rVV10 usually opens at the 4f levels, and was 4 to 8 times too narrow in our tests on five oxides.", "r²SCAN+rVV10 can choose the wrong magnetic order, or give one to a crystal that really has none."], "caution": "Some of these results are doubtful; see the notes after them.", "values": {"electron_mass_mₑ": 0.73, "electron_masses_by_direction_mₑ": {"at 6° from c": 0.86, "across that direction": 0.68}, "electron_density_of_states_mass_mₑ": 1.6, "effective_density_of_conduction_states_at_300_K_per_cm3": 5.1e+19, "distance_to_the_next_conduction_band_of_its_spin_eV": 0.07, "hole_mass_mₑ": "over 50", "hole_masses_by_direction_mₑ": {"at 6° from a": "over 50", "along b": "over 50", "at 6° from the normal to the ab plane": "over 50"}, "hole_density_of_states_mass_mₑ": 18, "effective_density_of_valence_states_at_300_K_per_cm3": 2e+21, "distance_to_the_next_valence_band_of_its_spin_eV": 0.64}, "structure": {"cell": {"a": 7.698, "b": 13.328, "c": 9.181, "beta": 106.27}, "sites": [["Cs", "2a", 0, 0, 0], ["Cs", "4g", 0, 0.3406, 0], ["Ce", "2d", 0, 0.5, 0.5], ["Sc", "4h", 0, 0.1674, 0.5], ["Te", "4i", 0.2075, 0, 0.6842], ["Te", "8j", 0.2396, 0.323, 0.6876]], "relaxed_in": "r²SCAN+rVV10", "starting_structure": "a calculated one from the Alexandria database"}, "ground_state": {"method": "r²SCAN+rVV10", "program": "dft", "energy_above_hull_meV_per_atom": 15, "magnetic_order": "antiferromagnetic", "kind_of_order_is_decided_in_this_method": false}, "notes_on_the_results": {"notes": ["Holes: 2900 mₑ at 6° from a, 4400 along b and 11000 at 6° from the normal to the ab plane, with a harmonic mean of 4500. Their density-of-states mass, with all bands and valleys, is 18.4 mₑ. At the edge's own wavevector, the next band of its spin lies 1.21 eV lower. Among the states within 0.1 eV of the edge, that vertical distance falls to about 0.64 eV.", "HSE06 puts a band edge in another valley, so the masses may differ from these.", "The gap of these bands, 0.75 eV, is well under HSE06's, 1.79, so their edges may be other states than the real ones, or have other shapes.", "The conduction band may be cerium's 4f, which r²SCAN misplaces.", "The magnetic cell is twice as large as the crystal's primitive cell. That folds the bands, so the next band can be the same one, brought from another wavevector.", "The remaining notes are on the crystal's structure and ground state.", "The magnetic order is undecided, since the lowest states are too close to rank with confidence. The spins lie 7.7 Å or more apart and hardly couple, so they would be paramagnetic at all but the lowest temperatures."]}, "run_times": {"this_property": ["r²SCAN+rVV10 single point with band energies, 7 runs (24 atoms, 64 k-points, spin-polarised): from 3.5 min (bands at 37 k-points) to 10 min (bands at 280 k-points) on 16 vCPUs, summing to 39 min.", "BoltzTraP2, band interpolation and Boltzmann transport (24 atoms, 18 bands, 617 irreducible k-points): 35 s on 4 vCPUs (Intel Xeon).", "Together these used 10 vCPU-hours."]}}